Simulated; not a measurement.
{"formula": "Cu2InTeS2", "space_group": "Cc", "property": "Bader charges", "method": {"name": "r²SCAN, with Bader's analysis of the density", "program": "our DFT code", "known_error": "In our tests on over 100 crystals, our DFT code's and VASP's mean charges of an element differed by 0.01 e in the median, and by about 0.3 e at most, in perchlorates, where our DFT code's match a calculation with all the electrons."}, "notes": ["Sites are numbered by element in the order of the structure's list, and are given only where an element's atoms differ by 0.05 e or more.", "A Bader charge is not an oxidation state: in a salt it's usually smaller, and in an alloy it also counts how the atoms share the space.", "Our own script averages the atoms' charges, and gives any maximum of the density on a bond between two like atoms of a non-metal or metalloid to those atoms.", "Electrons between the atoms, as in an electride, count as an atom's unless the density has a maximum there.", "The values leave out spin–orbit coupling."], "structure": {"cell": {"a": 6.939, "b": 12.001, "c": 6.816, "beta": 108.71}, "sites": [["Cu", "4a", 0, 0.1018, 0], ["Cu", "4a", 0.0025, 0.2611, 0.5423], ["In", "4a", 0.0308, 0.412, 0.0274], ["Te", "4a", 0.1101, 0.0839, 0.3921], ["S", "4a", 0.1529, 0.2433, 0.8927], ["S", "4a", 0.1519, 0.4058, 0.4177]], "relaxed_in": "r²SCAN", "starting_structure": "a calculated one from the Open Quantum Materials Database"}, "values": {"mean_charges_e": {"Cu": 0.46, "In": 1.16, "Te": -0.35, "S": -0.86}, "charges_of_unlike_sites_e": {"Cu1": 0.41, "Cu2": 0.51, "S1": -0.84, "S2": -0.89}, "mean_basin_volumes_Å3": {"Cu": 14.7, "In": 20.1, "Te": 34.3, "S": 25.3}}, "ground_state": {"method": "r²SCAN", "program": "our DFT code", "energy_above_hull_meV_per_atom": 31, "magnetic_order": "none"}, "run_times": {"this_property": ["Our DFT code, r²SCAN single point with Bader charges (12 atoms, 336 k-points): 26 s on 16 vCPUs (AMD EPYC)."]}}